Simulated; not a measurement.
{"formula": "Ca2NiRh2", "space_group": "Immm", "property": "magnetocrystalline anisotropy and orbital moments", "method": {"name": "r²SCAN with spin–orbit coupling, in the projected form, by second variation, summed by tetrahedra", "program": "dft", "known_error": "On 20 ferromagnetic metals in our tests, given their measured structures and orders, it had the measured easy direction for 16 and the anisotropy constant within a factor of two for 10, but another order can reverse its sign. r²SCAN has no unique form for spins that can tilt. On 60 random magnets with small cells, in the DFT code but with smearing, older PAW data and coarser k-meshes, the spin–orbit part in its multicollinear form, which we trust less, differed from the projected form's by a median of 21%, and had the other sign for 6. In the projected form, second variation came within 10% of self-consistent runs for 56 of the 58 of those that had both."}, "notes": ["In the calculated order, spins are parallel out to 2.60 Å, and opposed in all of the Rh–Rh pairs at 4.27 Å and in half at 4.94 Å. The real crystal's pattern can be another.", "The anisotropy is for 0 K, and includes the dipolar energy. We haven't tested the orbital moments against measurements."], "caution": "The crystal's structure or ground state is in some doubt; see the notes after the results.", "structure": {"cell": {"a": 4.267, "b": 5.11, "c": 8.901}, "sites": [["Ca", "4i", 0, 0, 0.3023], ["Ni", "2b", 0, 0.5, 0.5], ["Rh", "4g", 0, 0.254, 0]], "relaxed_in": "r²SCAN", "starting_structure": "a calculated one from the Alexandria database"}, "values": {"anisotropy_constant_MJ_per_m3": 0.035, "anisotropy_energy_meV_per_magnetic_atom": 0.011, "hard_axis": "b", "direction_is_clear_of_the_k_point_error": false, "orbital_moments_μB": {"spins along [3 0 −4]": {"Rh": 0.033}, "spins along [1 0 0.17]": {"Rh": 0.043}}}, "ground_state": {"method": "r²SCAN", "program": "dft", "energy_above_hull_meV_per_atom": 60, "magnetic_order": "antiferromagnetic", "kind_of_order_is_decided_in_this_method": false}, "notes_on_the_results": {"notes": ["Spin–orbit coupling is added to the collinear state by second variation. In r²SCAN the spin moments within atomic spheres are Rh ±0.36 μB.", "The easiest direction comes out as [3 0 −4]. Spins along [1 0 0.17] cost 0.011 meV per magnetic atom more, and along b, the hardest, 0.879. The barrier between the first two is K = 0.035 MJ/m³, to within about 0.034 from the k-points and how they are summed. K is too near its error, so which direction is easier isn't settled. The order has less symmetry than the crystal, and this is for the domain whose spins are reversed by the shortest step along [1 1 −1] and kept by that along [111].", "In meV per magnetic atom, the energy along [1 0 0.17] less that along [3 0 −4] is made of +0.0087 from spin–orbit coupling in second variation with smearing, +0.0017 from removing the smearing and +0.0001 from the dipolar fields between the atoms (without a sample's shape). Half the change in each element's spin–orbit energy is Ca −0.0001, Ni −0.0015, Rh +0.0086. That splits what two elements cause together equally between them, and would add up to the first part if second order were exact.", "Orbital moments are means over a site's atoms, projected on orthogonalised (Löwdin) atomic orbitals, in second variation, and positive where parallel to the atom's spin.", "The dipolar part is summed over the spin density of the run without spin–orbit coupling. It leaves out each atom's field on itself, taking an atom to be all the points that lie nearest to it.", "In its projected form, r²SCAN sees the spin density only along the direction that is being tested, so a tilt of the spins away from that direction has no exchange field.", "The finest k-mesh has 6,480 points. The directions' energies are summed on it by tetrahedra, which have no smearing but converge more slowly with the k-mesh. The density, the spin and orbital moments and the elements' shares have a Gaussian smearing of 0.1 eV. The PAW data and the cutoff, of 528 eV, are the defaults of the DFT code.", "The remaining notes are on the crystal's structure and ground state.", "The magnetic order is undecided, since the lowest states are too close to rank with confidence. DFT often gives a metal weak moments that the real one lacks, so this one's may not be real.", "The ground state leaves out spin–orbit coupling, which is strong on Rh, and can change or remove the moments, and with them the order and any gap."]}, "run_times": {"this_property": ["r²SCAN single point (10 atoms, 240 k-points, spin-polarised): 41 s on 8 vCPUs (Intel Xeon).", "NumPy and SciPy, dipolar sum over the spin density: 6 s on 8 vCPUs (Intel Xeon).", "r²SCAN single point with force-theorem magnetic anisotropy, continued from the converged state, 2 runs (10 atoms, 240 k-points, spin-polarised): 8.8 min (1,920-point k-mesh for the non-self-consistent bands) and 47 min (6,480-point k-mesh for the non-self-consistent bands) on 8 vCPUs (Intel Xeon).", "Together these used 7.6 vCPU-hours."]}}